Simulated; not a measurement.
{"formula": "InMoS2", "space_group": "P6_3/mmc", "property": "plasma frequency and Fermi velocity", "method": {"name": "r²SCAN+rVV10", "program": "The DFT code and BoltzTraP2 26.3.1", "known_error": "In our tests on 28 metals, its plasma frequencies missed the measured ones by 13% in the median and were mostly too high, most of all in the magnets Fe and FeSn, at 1.7 and 2.6 times the measured."}, "notes": ["BoltzTraP2 interpolated the bands from 1800 irreducible k-points. The sums over the Fermi surface are at 300 K, without spin–orbit coupling. The plasma frequency is Drude's, unscreened. All electrons are taken to have one mean free path λ, which isn't calculated. Correlations that make electrons heavier are left out."], "structure": {"cell": {"a": 3.18, "c": 18.183}, "sites": [["In", "2a", 0, 0, 0], ["Mo", "2b", 0, 0, 0.25], ["S", "4f", "1/3", "2/3", 0.1636]], "relaxed_in": "r²SCAN+rVV10", "starting_structure": "a calculated one from the Alexandria database"}, "values": {"plasma_frequency_eV": 5.68, "rms_fermi_velocity_1e5_m_per_s": 8.33, "resistivity_times_mean_free_path_1e-16_ohm_m2": 14.7, "lowest_plasma_frequency_eV": 4.14, "highest_plasma_frequency_eV": 6.31, "resistivity_times_mean_free_path_along_best_axis_1e-16_ohm_m2": 13.9, "resistivity_times_mean_free_path_along_worst_axis_1e-16_ohm_m2": 16.6}, "ground_state": {"method": "r²SCAN+rVV10", "program": "dft", "energy_above_hull_meV_per_atom": 77, "magnetic_order": "none"}, "notes_on_the_results": {"notes": ["The plasma frequency is 6.31 eV in the ab plane and 4.14 along c, with a root mean square of 5.68. On their own k-mesh, these sums have 0.35 states per eV and atom at the Fermi level.", "The resistivity times λ is 13.9 × 10⁻¹⁶ Ω m² in the ab plane and 16.6 along c, with a harmonic mean of 14.7."]}, "run_times": {"this_property": ["r²SCAN+rVV10 single point with band energies (8 atoms, 432 k-points, bands at 54 k-points): 28 s on 4 vCPUs (Intel Xeon).", "r²SCAN+rVV10 single point with band energies, 8 runs (8 atoms, 432 k-points): from 8 s (bands at 144 k-points) to 17 s (bands at 1,800 k-points) on 16 vCPUs (AMD EPYC), summing to 82 s.", "BoltzTraP2, band interpolation and Boltzmann transport, 5 runs (8 atoms, 6 bands): from 14 s (144 irreducible k-points) to 43 s (1,800 irreducible k-points) on 4 vCPUs (AMD EPYC), summing to 1.7 min.", "Together these used 31 vCPU-minutes."]}}